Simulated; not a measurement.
{"formula": "LiAlSi2O6", "space_group": "C2/c", "property": "relaxed structure and ground state", "method": {"name": "rev-vdW-DF2", "program": "VASP 6.6.1", "in_general": "The crystal is relaxed with density functional theory in VASP, a plane-wave PAW code, using rev-vdW-DF2, a nonlocal van der Waals functional, with spin. DFT starts from a learned potential's guess (PET-MAD or PET-OMat) where that lies near the starting structure, and from the starting structure too where the guess goes far. A few collinear magnetic orders are tried wherever a moment survives, and the relaxation keeps the starting symmetry unless such an order lowers it. All this is at 0 K, for perfectly ordered crystals, without zero-point energy, spin–orbit coupling or a Hubbard U. VASP gives the energies, forces and stresses, and our own optimiser moves the atoms and the cell, with the stress corrected for the finite cutoff."}, "structure": {"cell": {"a": 9.561, "b": 8.415, "c": 5.251, "beta": 110.44}, "sites": [["Li", "4e", 0, 0.2262, 0.25], ["Al", "4e", 0, 0.5928, 0.25], ["Si", "8f", 0.2067, 0.0939, 0.7416], ["O", "8f", 0.1087, 0.4164, 0.1422], ["O", "8f", 0.1357, 0.2684, 0.7011], ["O", "8f", 0.1435, 0.018, 0.4336]], "relaxed_in": "rev-vdW-DF2", "starting_structure": "a measured one from the Crystallography Open Database", "before_relaxation": {"space_group": "C2/c", "cell": {"a": 9.462, "b": 8.392, "c": 5.221, "beta": 110.18}, "sites": [["Li", "4e", 0, 0.2253, 0.25], ["Al", "4e", 0, 0.5933, 0.25], ["Si", "8f", 0.2059, 0.0935, 0.7441], ["O", "8f", 0.1097, 0.4177, 0.1406], ["O", "8f", 0.1353, 0.2671, 0.6995], ["O", "8f", 0.1434, 0.0133, 0.4417]]}}, "values": {"volume_Å3_per_atom": 9.9, "density_g_per_cm3": 3.12, "formation_energy_eV_per_atom": -2.923, "band_gap_eV": 5.51, "least_direct_gap_eV": 5.62, "magnetic_order": "none"}, "measured": ["Measured at 293 K: a = 9.462 Å, b = 8.392 Å, c = 5.221 Å and β = 110.18° (Acta Crystallographica B, 1999; COD 2003129). The relaxed volume is 1.7% larger. In the measured cell, the relaxed fractional coordinates put every atom within 0.06 Å of its measured place."], "notes_on_the_results": {"notes": ["Relaxed LiAlSi₂O₆: space group C2/c, 20 atoms in the primitive cell, 9.90 Å³ per atom, 3.12 g/cm³", "Neighbours: Li has 6 O (2 at 2.09, 2 at 2.23 and 2 at 2.30 Å). Al has 6 O (2 at 1.83, 2 at 1.96 and 2 at 2.00 Å) [AlO₆ octahedron, angles 79 to 101°]. Si has 4 O at 1.60 to 1.66 Å [SiO₄ tetrahedron, angles 103 to 116°]. O1 has 1 Si at 1.66 Å, 2 Al at 1.96 and 2.00 Å and 1 Li at 2.09 Å. O2 has 1 Si at 1.60 Å, 1 Al at 1.83 Å (Si–O–Al 149°) and 1 Li at 2.30 Å. O3 has 2 Si at 1.64 and 1.65 Å (138° apart) and 1 Li at 2.23 Å. The shortest Li–Si distance is 2.87 Å, Li–Al 3.04 Å, Al–Al 3.05 Å, Si–Si 3.06 Å and Al–Si 3.12 Å.", "Formation energy: −2.923 eV per atom, from bcc Li (space group Im-3m), fcc Al (space group Fm-3m), Si (space group Fd-3m) and O₂ molecules.", "Magnetism: no moments survive from a start with parallel spins.", "Band gap (rev-vdW-DF2): 5.51 eV, indirect, from the zone-boundary point k = (1, 0, 0) to Γ. The least direct gap is 5.62 eV, at Γ. Here k is in the reciprocal axes of the conventional cell."]}, "run_times": {"this_calculation": ["VASP, rev-vdW-DF2 single point, 2 runs (20 atoms): 72 s (30 k-points, spin-polarised, light settings) and 73 s (120 k-points) on 32 vCPUs (AMD EPYC).", "The learned potential PET-OMat, finite-difference Hessian to precondition DFT's relaxation (20 atoms): 9 s on 4 vCPUs (AMD EPYC).", "VASP, rev-vdW-DF2 relaxation (20 atoms, 30 k-points, 3 steps): 2.0 min on 32 vCPUs (AMD EPYC).", "VASP, rev-vdW-DF2 single point with band energies (20 atoms, 48 k-points, bands at 115 k-points): 2.0 min on 32 vCPUs (AMD EPYC).", "Together these used 3.4 vCPU-hours."]}}